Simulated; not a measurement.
{"formula": "Mg8NiAg2", "space_group": "C2/m", "property": "optical response and colour of a metal", "method": {"name": "r²SCAN", "program": "dft", "known_error": "In our tests on 21 metals, its reflectance near 633 nm missed the measured one by 4 percentage points in the median, but by 19 to 28 in copper, TiN and AuAl₂, and in an earlier test by 38 in VN."}, "notes": ["The spectrum is that of independent particles, without local fields or spin–orbit coupling. The free electrons' damping isn't calculated, but taken as 0.1 eV. The transitions between bands are smeared by 0.1 eV, and their lifetimes, which would smooth peaks and dips, are left out.", "A reflectance is a flat surface's at normal incidence, and the colour is that of its mirror reflection in daylight. They and ε are means over polarisations. The film is free-standing and has that mean ε, and the sunlight is AM1.5G. The sphere is far smaller than the wavelength, and a value for a range is a mean over photon energy.", "The lowest plasmon is taken as the first energy at which ε₁ rises through zero with an ε₂ under 2, or under 5 if that zero is sharp. The strongest peak of energy loss can lie far higher. Over 8 eV ε₁ often grazes zero, so the plasmon can be many eV wide, and another zero could have counted. Its energy hasn't been tested against measurement."], "values": {"unscreened_plasma_energy_of_free_electrons_eV": 6.0, "least_unscreened_plasma_energy_over_polarisations_eV": 5.26, "polarisation_of_plasmon_and_onset": "in the direction in which the crystal conducts best", "lowest_plasmon_eV": 10.4, "interband_onset_eV": null, "reflectance_percent": {"450 nm": 76, "550 nm": 78, "633 nm": 76, "650 nm": 75}, "permittivity_at_633_nm": {"ε1": -21, "ε2": 23}, "interband_ε2": {"0.5 eV": 118, "0.75 eV": 45, "1 eV": 24, "1.25 eV": 20, "1.5 eV": 24, "2 eV": 21, "3 eV": 6.7, "5 eV": 1.6}, "plasmonic_quality_−ε1/ε2_at_633_nm": 0.91, "colour_CIELAB": {"L*": 90, "a*": 0, "b*": 1, "C*": 1}, "sunlight_absorbed_by_an_opaque_piece_percent": 22, "daylight_through_a_10_nm_film_percent": 20, "width_of_hyperbolic_range_eV": 0.0, "absorption_of_a_small_sphere_in_water_um2_per_um3": {"400 to 700 nm": 11, "700 to 1350 nm": 3.7}, "mean_interband_ε2_from_800_to_2500_nm": 37}, "structure": {"cell": {"a": 15.163, "b": 4.673, "c": 6.488, "beta": 112.51}, "sites": [["Mg", "4i", 0.1054, 0, 0.4198], ["Mg", "4i", 0.155, 0, 0.9236], ["Mg", "4i", 0.3146, 0, 0.7554], ["Mg", "4i", 0.4823, 0, 0.2192], ["Ni", "2a", 0, 0, 0], ["Ag", "4i", 0.3176, 0, 0.3233]], "relaxed_in": "r²SCAN", "starting_structure": "a calculated one from the Alexandria database"}, "ground_state": {"method": "r²SCAN", "program": "dft", "energy_above_hull_meV_per_atom": 47, "magnetic_order": "none"}, "notes_on_the_results": {"notes": ["The free electrons' plasma energy is 6.00 eV (6.4 at 6° from c, 6.2 along b and 5.3 nearly perpendicular to the bc plane). The plasmon is given for light polarised in the direction in which the crystal conducts best. With the transitions between bands, the lowest plasmon lies at 10.40 eV, where that polarisation's ε₁ rises through zero and ε₂, with the free electrons' part, is 0.63.", "Up to 8 eV, the mean ε₂ of the transitions between bands has a local peak of 29 at 1.7 eV. For light polarised in the direction in which the crystal conducts best, the ε₂ of the transitions between bands is already over 1 at 0.3 eV, the lowest energy that is looked at, so no onset is given. A clear window, in which it stays under 1 just above the plasmon, is looked for only where the plasmon lies under 5 eV.", "At 633 nm, depending on the polarisation, the reflectance runs from 73 to 79%, a contrast of 6 points.", "Between 0.5 and 5 eV, a small sphere of it in water absorbs with its most prominent peak at 1.48 eV, where its cross-section for each volume is 6.2 μm² per μm³ and ε is −8.4 + 18i for the polarisation that absorbs most. By 5 eV that cross-section has risen further, to 336. The sphere's plasmon needs ε₁ near −3.5 and a small ε₂."]}, "run_times": {"this_property": ["r²SCAN single point with independent-particle optics (11 atoms, 315 k-points, 137 bands, k·p interpolation between the k-points): 96 s on 16 vCPUs (Intel Xeon)."]}}